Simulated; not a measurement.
{"formula": "CsFeMo2O8", "space_group": "P-3", "property": "band gap", "method": {"name": "HSE06, without phonons or spin–orbit coupling", "program": "dft", "known_error": "In our tests on 44 magnetic insulators of 3d metals, HSE06 missed the measured gap, mostly an edge of absorption, by 0.7 eV on average, and was usually too wide."}, "notes": ["Whether the gap is direct is judged in the zone of the magnetic cell, which is twice as large as the crystal's primitive cell and folds its bands.", "Excitations within a partly filled d shell can absorb light far below this gap.", "The remaining notes are on the crystal's structure and ground state.", "r²SCAN+U can choose the wrong magnetic order, or give one to a crystal that really has none."], "structure": {"cell": {"a": 5.567, "c": 8.219}, "sites": [["Cs", "1a", 0, 0, 0], ["Fe", "1b", 0, 0, 0.5], ["Mo", "2d", "1/3", "2/3", 0.2928], ["O", "2d", "1/3", "2/3", 0.083], ["O", "6g", 0.0882, 0.3248, 0.3577]], "relaxed_in": "r²SCAN+U (U = 2.5 eV on Fe and 2.7 eV on Mo)", "starting_structure": "a calculated one from the Materials Project"}, "values": {"band_gap_eV": 3.96, "gap_type": "indirect, but nearly direct", "least_direct_gap_eV": 3.98, "sizes_of_the_largest_moments_within_atomic_spheres_μB": {"Fe": 4.08}}, "ground_state": {"method": "r²SCAN+U", "program": "dft", "energy_above_hull_meV_per_atom": 0, "band_gap_eV": 2.98, "magnetic_order": "antiferromagnetic"}, "run_times": {"this_property": ["HSE06 single point with band energies (24 atoms, 24 k-points, bands at 5 k-points, spin-polarised): 56 s on 32 vCPUs (AMD EPYC)."]}}